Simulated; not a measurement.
{"material": "amorphous Y₂Zr₂O₇ on 4H-SiC", "family": "amorphous insulators on GaN and silicon carbide", "design": {"channel": "4H-SiC", "host": "Zr", "guest": "Y", "share": 0.5, "nitrogen": 0}, "what": "one periodic stack of partly crystallised Y₂Zr₂O₇ and 4H-SiC(0001), with two interfaces", "formula": "Y16Zr16C120H24O68Si120", "method": "Quenched from the melt with the learned potential PET-MAD, and partly relaxed in r²SCAN with the channel's inner planes held. The barriers use this stack's line-up, HSE06 edges for the channel, and dielectric-dependent PBE0 edges for the vibrating glass. The channel is two mirrored halves, whose backs are capped with hydrogen and face each other across a gap.", "check_against_measurements": {"summary": "Barriers for holes were compared with 18 photoemission values from three groups, mostly of simple oxides on GaN. A change of insulator within one group's values was 0.63 eV off, against 1.03 eV for predicting no change, but among the metal oxides alone it was hardly better than predicting no change. Barriers for electrons failed the same check (1.6 eV off, no better than no change), and oxynitrides, the interface's own dipole and the other properties are unchecked.", "properties": {"barrier for holes": {"bar": "missed, with an error in a change of 0.63 eV, where 0.5 was allowed and predicting no change gives 1.03", "least_change_taken_as_resolved": "0.65 eV"}}, "failed": {"barrier for electrons": "an error in a change of 1.63 eV, against a bar of 0.50 and 1.60 for predicting no change"}}, "known_limit": "Against 12 measured cases on GaN and SiC, ten of this method's conduction edges were within about 0.8 eV, as often high as low. MgO's was about 3 eV too low, and that of an oxide of Al and Ti 1.5 eV too high. So a change in the barrier for electrons between insulators was no better than predicting none.", "caveats": ["By our own rule, a cell is partly crystallised if its cations' strongest Bragg peak is over half a perfect crystal's. Glassy ones have 0.15 to 0.4 of it, and some lie between.", "The hybrid's gaps of these glasses can miss those of real films by about 2 eV either way. Silica's is 9.9 eV against a measured 8.9 (Afanas'ev and Stesmans, 2000), and MgO's barriers on GaN are 2.3 eV for holes and 0.1 for electrons, against a measured 1.2 and 2.8 (Supardan and colleagues, 2019)."], "quench_ps": 13.8, "partly_crystallised": true, "strongest_bragg_peak_of_the_cations": 0.511, "barriers_ev": {"electrons": 0.281, "holes": 2.306}, "r2scan_gap_at_one_k_point_ev": 2.07, "largest_force_left_ev_angstrom": 0.276, "structure_from_learned_potential": {"lattice_angstrom": [[9.228, 5.328, 0.0], [-9.228, 5.328, 0.0], [0.0, 0.0, 44.759]], "sites_fractional": [["Si", 0.9999, 0.5078, 0.6133], ["Si", 0.1675, 0.8383, 0.6118], ["Si", 0.9985, 0.0046, 0.6138], ["Si", 0.1668, 0.338, 0.6134], ["Si", 0.3342, 0.6709, 0.6133], ["Si", 0.3304, 0.1652, 0.6133], ["Si", 0.4996, 0.505, 0.6122], ["Si", 0.6703, 0.8424, 0.6129], ["Si", 0.5002, 0.0058, 0.6137], ["Si", 0.6704, 0.3456, 0.6127], ["Si", 0.8335, 0.6752, 0.6093], ["Si", 0.8343, 0.1741, 0.6127], ["C", 0.1677, 0.6707, 0.5989], ["C", 0.334, 0.0035, 0.5982], ["C", 0.1659, 0.1704, 0.5995], ["C", 0.3322, 0.5035, 0.5986], ["C", 0.5003, 0.8379, 0.5993], ["C", 0.4982, 0.3355, 0.5994], ["C", 0.6644, 0.672, 0.5976], ["C", 0.8359, 0.0076, 0.5987], ["C", 0.6679, 0.1742, 0.5991], ["C", 0.8358, 0.5071, 0.5976], ["C", 0.0023, 0.8417, 0.5978], ["C", 0.0014, 0.3402, 0.5992], ["Si", 0.1669, 0.6671, 0.5564], ["Si", 0.3337, 0.0007, 0.5562], ["Si", 0.1663, 0.1671, 0.5566], ["Si", 0.3329, 0.5005, 0.5563], ["Si", 0.4998, 0.8339, 0.5567], ["Si", 0.4994, 0.3332, 0.5565], ["Si", 0.6656, 0.6675, 0.5558], ["Si", 0.834, 0.0013, 0.5563], ["Si", 0.6667, 0.1679, 0.5566], ["Si", 0.8339, 0.5006, 0.5558], ["Si", 0.0008, 0.8356, 0.5558], ["Si", 0.0003, 0.3346, 0.5565], ["C", 0.1667, 0.5, 0.5421], ["C", 0.3333, 0.8333, 0.5421], ["C", 0.1667, 1.0, 0.5421], ["C", 0.3333, 0.3333, 0.5421], ["C", 0.5, 0.6667, 0.5421], ["C", 0.5, 0.1667, 0.5421], ["C", 0.6667, 0.5, 0.5421], ["C", 0.8333, 0.8333, 0.5421], ["C", 0.6667, 1.0, 0.5421], ["C", 0.8333, 0.3333, 0.5421], ["C", 0.0, 0.6667, 0.5421], ["C", 0.0, 0.1667, 0.5421], ["Si", 0.1667, 0.5, 0.4998], ["Si", 0.3333, 0.8333, 0.4998], ["Si", 0.1667, 1.0, 0.4998], ["Si", 0.3333, 0.3333, 0.4998], ["Si", 0.5, 0.6667, 0.4998], ["Si", 0.5, 0.1667, 0.4998], ["Si", 0.6667, 0.5, 0.4998], ["Si", 0.8333, 0.8333, 0.4998], ["Si", 0.6667, 1.0, 0.4998], ["Si", 0.8333, 0.3333, 0.4998], ["Si", 0.0, 0.6667, 0.4998], ["Si", 0.0, 0.1667, 0.4998], ["C", 0.1667, 0.6667, 0.4857], ["C", 0.3333, 0.0, 0.4857], ["C", 0.1667, 0.1667, 0.4857], ["C", 0.3333, 0.5, 0.4857], ["C", 0.5, 0.8333, 0.4857], ["C", 0.5, 0.3333, 0.4857], ["C", 0.6667, 0.6667, 0.4857], ["C", 0.8333, 0.0, 0.4857], ["C", 0.6667, 0.1667, 0.4857], ["C", 0.8333, 0.5, 0.4857], ["C", 0.0, 0.8333, 0.4857], ["C", 0.0, 0.3333, 0.4857], ["Si", 0.1667, 0.6667, 0.4435], ["Si", 0.3333, 0.0, 0.4435], ["Si", 0.1667, 0.1667, 0.4435], ["Si", 0.3333, 0.5, 0.4435], ["Si", 0.5, 0.8333, 0.4435], ["Si", 0.5, 0.3333, 0.4435], ["Si", 0.6667, 0.6667, 0.4435], ["Si", 0.8333, 0.0, 0.4435], ["Si", 0.6667, 0.1667, 0.4435], ["Si", 0.8333, 0.5, 0.4435], ["Si", 0.0, 0.8333, 0.4435], ["Si", 0.0, 0.3333, 0.4435], ["C", 1.0, 0.5, 0.4296], ["C", 0.1667, 0.8333, 0.4296], ["C", 0.0, 0.0, 0.4296], ["C", 0.1667, 0.3333, 0.4296], ["C", 0.3333, 0.6667, 0.4296], ["C", 0.3333, 0.1667, 0.4296], ["C", 0.5, 0.5, 0.4296], ["C", 0.6667, 0.8333, 0.4296], ["C", 0.5, 1.0, 0.4296], ["C", 0.6667, 0.3333, 0.4296], ["C", 0.8333, 0.6667, 0.4296], ["C", 0.8333, 0.1667, 0.4296], ["Si", 1.0, 0.5, 0.3872], ["Si", 0.1667, 0.8333, 0.3872], ["Si", 0.0, 0.0, 0.3872], ["Si", 0.1667, 0.3333, 0.3872], ["Si", 0.3333, 0.6667, 0.3872], ["Si", 0.3333, 0.1667, 0.3872], ["Si", 0.5, 0.5, 0.3872], ["Si", 0.6667, 0.8333, 0.3872], ["Si", 0.5, 1.0, 0.3872], ["Si", 0.6667, 0.3333, 0.3872], ["Si", 0.8333, 0.6667, 0.3872], ["Si", 0.8333, 0.1667, 0.3872], ["C", 0.1667, 0.6667, 0.3732], ["C", 0.3333, 0.0, 0.3732], ["C", 0.1667, 0.1667, 0.3732], ["C", 0.3333, 0.5, 0.3732], ["C", 0.5, 0.8333, 0.3732], ["C", 0.5, 0.3333, 0.3732], ["C", 0.6667, 0.6667, 0.3732], ["C", 0.8333, 0.0, 0.3732], ["C", 0.6667, 0.1667, 0.3732], ["C", 0.8333, 0.5, 0.3732], ["C", 0.0, 0.8333, 0.3732], ["C", 0.0, 0.3333, 0.3732], ["H", 0.1667, 0.6667, 0.3493], ["H", 0.3333, 0.0, 0.3493], ["H", 0.1667, 0.1667, 0.3493], ["H", 0.3333, 0.5, 0.3493], ["H", 0.5, 0.8333, 0.3493], ["H", 0.5, 0.3333, 0.3493], ["H", 0.6667, 0.6667, 0.3493], ["H", 0.8333, 0.0, 0.3493], ["H", 0.6667, 0.1667, 0.3493], ["H", 0.8333, 0.5, 0.3493], ["H", 0.0, 0.8333, 0.3493], ["H", 0.0, 0.3333, 0.3493], ["Si", 0.9999, 0.502, 0.0017], ["Si", 0.1674, 0.833, 0.9995], ["Si", 0.0029, 0.9999, 0.9998], ["Si", 0.1643, 0.3351, 0.0008], ["Si", 0.3348, 0.665, 0.9993], ["Si", 0.331, 0.1637, 0.0011], ["Si", 0.4949, 0.4923, 0.0004], ["Si", 0.6673, 0.8318, 0.9997], ["Si", 0.5002, 0.0007, 0.9986], ["Si", 0.6674, 0.3331, 0.0003], ["Si", 0.8368, 0.6691, 0.0016], ["Si", 0.8331, 0.1662, 0.9985], ["C", 0.1696, 0.6672, 0.0138], ["C", 0.3337, 0.999, 0.0141], ["C", 0.1667, 0.1685, 0.0142], ["C", 0.3332, 0.4995, 0.0145], ["C", 0.5007, 0.8331, 0.0128], ["C", 0.4993, 0.3303, 0.0141], ["C", 0.664, 0.6633, 0.0132], ["C", 0.8334, 0.9985, 0.0133], ["C", 0.6668, 0.1661, 0.0132], ["C", 0.8327, 0.5, 0.0149], ["C", 0.0026, 0.8346, 0.0146], ["C", 0.9978, 0.3331, 0.0141], ["Si", 0.1676, 0.6671, 0.0562], ["Si", 0.3334, 0.9998, 0.0561], ["Si", 0.1665, 0.1669, 0.0563], ["Si", 0.3333, 0.5001, 0.0565], ["Si", 0.5001, 0.8335, 0.0558], ["Si", 0.4999, 0.3328, 0.0564], ["Si", 0.6659, 0.6662, 0.0561], ["Si", 0.8331, 0.9997, 0.0558], ["Si", 0.6666, 0.1664, 0.0558], ["Si", 0.8332, 0.4998, 0.0567], ["Si", 0.0008, 0.8339, 0.0564], ["Si", 0.9993, 0.3329, 0.0563], ["C", 0.1667, 0.5, 0.0702], ["C", 0.3333, 0.8333, 0.0702], ["C", 0.1667, 1.0, 0.0702], ["C", 0.3333, 0.3333, 0.0702], ["C", 0.5, 0.6667, 0.0702], ["C", 0.5, 0.1667, 0.0702], ["C", 0.6667, 0.5, 0.0702], ["C", 0.8333, 0.8333, 0.0702], ["C", 0.6667, 1.0, 0.0702], ["C", 0.8333, 0.3333, 0.0702], ["C", 0.0, 0.6667, 0.0702], ["C", 0.0, 0.1667, 0.0702], ["Si", 0.1667, 0.5, 0.1125], ["Si", 0.3333, 0.8333, 0.1125], ["Si", 0.1667, 1.0, 0.1125], ["Si", 0.3333, 0.3333, 0.1125], ["Si", 0.5, 0.6667, 0.1125], ["Si", 0.5, 0.1667, 0.1125], ["Si", 0.6667, 0.5, 0.1125], ["Si", 0.8333, 0.8333, 0.1125], ["Si", 0.6667, 1.0, 0.1125], ["Si", 0.8333, 0.3333, 0.1125], ["Si", 0.0, 0.6667, 0.1125], ["Si", 0.0, 0.1667, 0.1125], ["C", 0.1667, 0.6667, 0.1266], ["C", 0.3333, 0.0, 0.1266], ["C", 0.1667, 0.1667, 0.1266], ["C", 0.3333, 0.5, 0.1266], ["C", 0.5, 0.8333, 0.1266], ["C", 0.5, 0.3333, 0.1266], ["C", 0.6667, 0.6667, 0.1266], ["C", 0.8333, 0.0, 0.1266], ["C", 0.6667, 0.1667, 0.1266], ["C", 0.8333, 0.5, 0.1266], ["C", 0.0, 0.8333, 0.1266], ["C", 0.0, 0.3333, 0.1266], ["Si", 0.1667, 0.6667, 0.1688], ["Si", 0.3333, 0.0, 0.1688], ["Si", 0.1667, 0.1667, 0.1688], ["Si", 0.3333, 0.5, 0.1688], ["Si", 0.5, 0.8333, 0.1688], ["Si", 0.5, 0.3333, 0.1688], ["Si", 0.6667, 0.6667, 0.1688], ["Si", 0.8333, 0.0, 0.1688], ["Si", 0.6667, 0.1667, 0.1688], ["Si", 0.8333, 0.5, 0.1688], ["Si", 0.0, 0.8333, 0.1688], ["Si", 0.0, 0.3333, 0.1688], ["C", 1.0, 0.5, 0.1827], ["C", 0.1667, 0.8333, 0.1827], ["C", 0.0, 0.0, 0.1827], ["C", 0.1667, 0.3333, 0.1827], ["C", 0.3333, 0.6667, 0.1827], ["C", 0.3333, 0.1667, 0.1827], ["C", 0.5, 0.5, 0.1827], ["C", 0.6667, 0.8333, 0.1827], ["C", 0.5, 1.0, 0.1827], ["C", 0.6667, 0.3333, 0.1827], ["C", 0.8333, 0.6667, 0.1827], ["C", 0.8333, 0.1667, 0.1827], ["Si", 1.0, 0.5, 0.225], ["Si", 0.1667, 0.8333, 0.225], ["Si", 0.0, 0.0, 0.225], ["Si", 0.1667, 0.3333, 0.225], ["Si", 0.3333, 0.6667, 0.225], ["Si", 0.3333, 0.1667, 0.225], ["Si", 0.5, 0.5, 0.225], ["Si", 0.6667, 0.8333, 0.225], ["Si", 0.5, 1.0, 0.225], ["Si", 0.6667, 0.3333, 0.225], ["Si", 0.8333, 0.6667, 0.225], ["Si", 0.8333, 0.1667, 0.225], ["C", 0.1667, 0.6667, 0.2391], ["C", 0.3333, 0.0, 0.2391], ["C", 0.1667, 0.1667, 0.2391], ["C", 0.3333, 0.5, 0.2391], ["C", 0.5, 0.8333, 0.2391], ["C", 0.5, 0.3333, 0.2391], ["C", 0.6667, 0.6667, 0.2391], ["C", 0.8333, 0.0, 0.2391], ["C", 0.6667, 0.1667, 0.2391], ["C", 0.8333, 0.5, 0.2391], ["C", 0.0, 0.8333, 0.2391], ["C", 0.0, 0.3333, 0.2391], ["H", 0.1667, 0.6667, 0.263], ["H", 0.3333, 0.0, 0.263], ["H", 0.1667, 0.1667, 0.263], ["H", 0.3333, 0.5, 0.263], ["H", 0.5, 0.8333, 0.263], ["H", 0.5, 0.3333, 0.263], ["H", 0.6667, 0.6667, 0.263], ["H", 0.8333, 0.0, 0.263], ["H", 0.6667, 0.1667, 0.263], ["H", 0.8333, 0.5, 0.263], ["H", 0.0, 0.8333, 0.263], ["H", 0.0, 0.3333, 0.263], ["O", 0.166, 0.8455, 0.6482], ["O", 0.6782, 0.5806, 0.9148], ["O", 0.3296, 0.6589, 0.6507], ["Zr", 0.1745, 0.0706, 0.8052], ["Zr", 0.519, 0.6476, 0.9355], ["O", 0.6865, 0.7916, 0.8381], ["O", 0.4435, 0.5158, 0.7606], ["O", 0.5643, 0.7438, 0.8958], ["O", 0.3389, 0.6525, 0.9619], ["O", 0.9167, 0.4392, 0.8153], ["O", 0.1686, 0.1431, 0.8489], ["O", 0.8496, 0.9625, 0.8848], ["O", 0.0786, 0.2001, 0.9135], ["Y", 0.4284, 0.2599, 0.8577], ["O", 0.9096, 0.5716, 0.7574], ["O", 0.1668, 0.3484, 0.9641], ["O", 0.7309, 0.0722, 0.7025], ["O", 0.0157, 0.3128, 0.7048], ["Zr", 0.9346, 0.4087, 0.7378], ["Zr", 0.1432, 0.9616, 0.6794], ["O", 0.0806, 0.8623, 0.7932], ["Zr", 0.9198, 0.117, 0.6839], ["O", 0.077, 0.1951, 0.7951], ["O", 0.8387, 0.1825, 0.6498], ["O", 0.5091, 0.7904, 0.7204], ["Y", 0.3304, 0.9869, 0.935], ["O", 0.3141, 0.6009, 0.8211], ["O", 0.8094, 0.2373, 0.7626], ["Y", 0.1082, 0.414, 0.808], ["O", 0.8492, 0.6218, 0.8562], ["O", 0.7165, 0.6177, 0.7897], ["Y", 0.9086, 0.6435, 0.8065], ["Y", 0.3409, 0.6244, 0.8701], ["Y", 0.6664, 0.2336, 0.8005], ["O", 0.1277, 0.416, 0.7583], ["O", 0.91, 0.0445, 0.738], ["O", 0.5607, 0.3093, 0.7696], ["O", 0.1333, 0.6026, 0.7151], ["O", 0.9978, 0.009, 0.6517], ["O", 0.9876, 0.7719, 0.6999], ["O", 0.5245, 0.7871, 0.7785], ["Zr", 0.8281, 0.5802, 0.6802], ["O", 0.8464, 0.6714, 0.9652], ["O", 0.5026, 0.0181, 0.6496], ["Y", 0.6764, 0.9839, 0.7487], ["O", 0.6406, 0.2962, 0.8489], ["O", 0.833, 0.6853, 0.6451], ["Y", 0.6399, 0.1895, 0.6784], ["O", 0.101, 0.3932, 0.861], ["Y", 0.1123, 0.7727, 0.7416], ["Zr", 0.6993, 0.6655, 0.8711], ["O", 0.4929, 0.5053, 0.6488], ["O", 0.0099, 0.0029, 0.9637], ["O", 0.2397, 0.1425, 0.7616], ["Zr", 0.3535, 0.633, 0.7447], ["O", 0.4936, 0.002, 0.9623], ["O", 0.2486, 0.7219, 0.7693], ["O", 0.9998, 0.5144, 0.9649], ["O", 0.4495, 0.8582, 0.8554], ["Zr", 0.1596, 0.5089, 0.6778], ["O", 0.5081, 0.5046, 0.8544], ["O", 0.3293, 0.5085, 0.7023], ["O", 0.8256, 0.1727, 0.8641], ["O", 0.6754, 0.3483, 0.9634], ["O", 0.357, 0.1896, 0.9052], ["O", 0.3127, 0.1506, 0.6504], ["Zr", 0.6668, 0.9576, 0.8547], ["O", 0.8351, 0.1611, 0.9624], ["O", 0.0036, 0.5174, 0.6507], ["O", 0.7987, 0.4045, 0.7061], ["Y", 0.5421, 0.6983, 0.6794], ["O", 0.6704, 0.5968, 0.7009], ["Zr", 0.4141, 0.14, 0.744], ["Y", 0.6488, 0.51, 0.7468], ["O", 0.1661, 0.3416, 0.6509], ["O", 0.6646, 0.8209, 0.9617], ["Y", 0.8619, 0.014, 0.9351], ["Y", 0.4033, 0.8661, 0.8039], ["Zr", 0.0205, 0.1745, 0.8709], ["O", 0.6831, 0.8559, 0.6489], ["O", 0.3707, 0.1088, 0.8175], ["Y", 0.5276, 0.6197, 0.8051], ["O", 0.6463, 0.028, 0.8149], ["O", 0.1737, 0.8369, 0.9633], ["O", 0.4934, 0.2609, 0.7076], ["O", 0.2655, 0.9684, 0.7158], ["Y", 0.8656, 0.4013, 0.8636], ["Zr", 0.1417, 0.521, 0.9323], ["Zr", 0.2793, 0.2852, 0.9338], ["O", 0.4991, 0.0329, 0.7646], ["Y", 0.3584, 0.3311, 0.6805], ["O", 0.934, 0.4711, 0.9108], ["Zr", 0.0963, 0.2103, 0.746], ["Zr", 0.8055, 0.5116, 0.9383], ["O", 0.6866, 0.3728, 0.6493], ["O", 0.476, 0.4731, 0.963], ["O", 0.2357, 0.6844, 0.9067], ["O", 0.3234, 0.4832, 0.9144], ["O", 0.3237, 0.1616, 0.9639], ["O", 0.1433, 0.1512, 0.7019]]}, "structure_after_r2scan": {"lattice_angstrom": [[9.228, 5.328, 0.0], [-9.228, 5.328, 0.0], [0.0, 0.0, 44.759]], "sites_fractional": [["Si", 0.9985, 0.504, 0.6127], ["Si", 0.1666, 0.8352, 0.6114], ["Si", 0.9978, 0.0005, 0.6136], ["Si", 0.1666, 0.3339, 0.6126], ["Si", 0.3323, 0.6667, 0.6129], ["Si", 0.3298, 0.1621, 0.6129], ["Si", 0.4978, 0.5005, 0.6117], ["Si", 0.6699, 0.8391, 0.613], ["Si", 0.498, 0.0017, 0.6131], ["Si", 0.6683, 0.3409, 0.6125], ["Si", 0.8318, 0.671, 0.6094], ["Si", 0.8324, 0.1701, 0.6127], ["C", 0.1665, 0.6678, 0.5987], ["C", 0.3328, 0.0005, 0.5978], ["C", 0.1651, 0.1666, 0.5992], ["C", 0.3314, 0.5005, 0.5981], ["C", 0.4995, 0.8344, 0.5994], ["C", 0.4974, 0.3323, 0.599], ["C", 0.6637, 0.669, 0.5977], ["C", 0.8348, 0.0044, 0.5987], ["C", 0.6666, 0.1707, 0.599], ["C", 0.834, 0.5035, 0.5976], ["C", 0.0006, 0.8377, 0.5978], ["C", 1.0, 0.3364, 0.5992], ["Si", 0.1667, 0.6666, 0.5562], ["Si", 0.3334, 0.0002, 0.556], ["Si", 0.1661, 0.1663, 0.5565], ["Si", 0.3329, 0.5001, 0.5561], ["Si", 0.4997, 0.8331, 0.5567], ["Si", 0.4992, 0.3325, 0.5564], ["Si", 0.6654, 0.667, 0.5559], ["Si", 0.8338, 0.0007, 0.5564], ["Si", 0.6666, 0.1674, 0.5565], ["Si", 0.8336, 0.5, 0.5558], ["Si", 0.0005, 0.8349, 0.5559], ["Si", 1.0, 0.3339, 0.5565], ["C", 0.1667, 0.5, 0.5421], ["C", 0.3333, 0.8333, 0.5421], ["C", 0.1667, 1.0, 0.5421], ["C", 0.3333, 0.3333, 0.5421], ["C", 0.5, 0.6667, 0.5421], ["C", 0.5, 0.1667, 0.5421], ["C", 0.6667, 0.5, 0.5421], ["C", 0.8333, 0.8333, 0.5421], ["C", 0.6667, 1.0, 0.5421], ["C", 0.8333, 0.3333, 0.5421], ["C", 0.0, 0.6667, 0.5421], ["C", 0.0, 0.1667, 0.5421], ["Si", 0.1667, 0.5, 0.4998], ["Si", 0.3333, 0.8333, 0.4998], ["Si", 0.1667, 1.0, 0.4998], ["Si", 0.3333, 0.3333, 0.4998], ["Si", 0.5, 0.6667, 0.4998], ["Si", 0.5, 0.1667, 0.4998], ["Si", 0.6667, 0.5, 0.4998], ["Si", 0.8333, 0.8333, 0.4998], ["Si", 0.6667, 1.0, 0.4998], ["Si", 0.8333, 0.3333, 0.4998], ["Si", 0.0, 0.6667, 0.4998], ["Si", 0.0, 0.1667, 0.4998], ["C", 0.1667, 0.6667, 0.4857], ["C", 0.3333, 0.0, 0.4857], ["C", 0.1667, 0.1667, 0.4857], ["C", 0.3333, 0.5, 0.4857], ["C", 0.5, 0.8333, 0.4857], ["C", 0.5, 0.3333, 0.4857], ["C", 0.6667, 0.6667, 0.4857], ["C", 0.8333, 0.0, 0.4857], ["C", 0.6667, 0.1667, 0.4857], ["C", 0.8333, 0.5, 0.4857], ["C", 0.0, 0.8333, 0.4857], ["C", 0.0, 0.3333, 0.4857], ["Si", 0.1667, 0.6667, 0.4435], ["Si", 0.3333, 0.0, 0.4435], ["Si", 0.1667, 0.1667, 0.4435], ["Si", 0.3333, 0.5, 0.4435], ["Si", 0.5, 0.8333, 0.4435], ["Si", 0.5, 0.3333, 0.4435], ["Si", 0.6667, 0.6667, 0.4435], ["Si", 0.8333, 0.0, 0.4435], ["Si", 0.6667, 0.1667, 0.4435], ["Si", 0.8333, 0.5, 0.4435], ["Si", 0.0, 0.8333, 0.4435], ["Si", 0.0, 0.3333, 0.4435], ["C", 1.0, 0.5, 0.4296], ["C", 0.1667, 0.8333, 0.4296], ["C", 0.0, 0.0, 0.4296], ["C", 0.1667, 0.3333, 0.4296], ["C", 0.3333, 0.6667, 0.4296], ["C", 0.3333, 0.1667, 0.4296], ["C", 0.5, 0.5, 0.4296], ["C", 0.6667, 0.8333, 0.4296], ["C", 0.5, 1.0, 0.4296], ["C", 0.6667, 0.3333, 0.4296], ["C", 0.8333, 0.6667, 0.4296], ["C", 0.8333, 0.1667, 0.4296], ["Si", 1.0, 0.5, 0.3872], ["Si", 0.1667, 0.8333, 0.3872], ["Si", 0.0, 0.0, 0.3872], ["Si", 0.1667, 0.3333, 0.3872], ["Si", 0.3333, 0.6667, 0.3872], ["Si", 0.3333, 0.1667, 0.3872], ["Si", 0.5, 0.5, 0.3872], ["Si", 0.6667, 0.8333, 0.3872], ["Si", 0.5, 1.0, 0.3872], ["Si", 0.6667, 0.3333, 0.3872], ["Si", 0.8333, 0.6667, 0.3872], ["Si", 0.8333, 0.1667, 0.3872], ["C", 0.1667, 0.6667, 0.3732], ["C", 0.3333, 0.0, 0.3732], ["C", 0.1667, 0.1667, 0.3732], ["C", 0.3333, 0.5, 0.3732], ["C", 0.5, 0.8333, 0.3732], ["C", 0.5, 0.3333, 0.3732], ["C", 0.6667, 0.6667, 0.3732], ["C", 0.8333, 0.0, 0.3732], ["C", 0.6667, 0.1667, 0.3732], ["C", 0.8333, 0.5, 0.3732], ["C", 0.0, 0.8333, 0.3732], ["C", 0.0, 0.3333, 0.3732], ["H", 0.1667, 0.6667, 0.3493], ["H", 0.3333, 0.0, 0.3493], ["H", 0.1667, 0.1667, 0.3493], ["H", 0.3333, 0.5, 0.3493], ["H", 0.5, 0.8333, 0.3493], ["H", 0.5, 0.3333, 0.3493], ["H", 0.6667, 0.6667, 0.3493], ["H", 0.8333, 0.0, 0.3493], ["H", 0.6667, 0.1667, 0.3493], ["H", 0.8333, 0.5, 0.3493], ["H", 0.0, 0.8333, 0.3493], ["H", 0.0, 0.3333, 0.3493], ["Si", 0.0008, 0.499, 0.0008], ["Si", 0.166, 0.8306, 0.9993], ["Si", 0.0053, 0.0023, 0.9983], ["Si", 0.1664, 0.3337, 0.0017], ["Si", 0.3307, 0.6624, 0.001], ["Si", 0.3336, 0.1635, 0.0013], ["Si", 0.4994, 0.4964, 0.0008], ["Si", 0.6618, 0.8265, 0.9987], ["Si", 0.5014, 0.998, 0.9992], ["Si", 0.6656, 0.3292, 0.0006], ["Si", 0.8343, 0.6652, 0.999], ["Si", 0.8328, 0.1666, 0.9988], ["C", 0.1661, 0.6653, 0.0142], ["C", 0.3337, 0.9972, 0.014], ["C", 0.1676, 0.1665, 0.0142], ["C", 0.334, 0.4982, 0.015], ["C", 0.4992, 0.8306, 0.0135], ["C", 0.4999, 0.3309, 0.0142], ["C", 0.6671, 0.6644, 0.0134], ["C", 0.8328, 0.9967, 0.0117], ["C", 0.6666, 0.1642, 0.0139], ["C", 0.8333, 0.4985, 0.0139], ["C", 0.0001, 0.8335, 0.0128], ["C", 0.9989, 0.3318, 0.0143], ["Si", 0.1666, 0.6666, 0.0563], ["Si", 0.3334, 0.9993, 0.0561], ["Si", 0.1665, 0.1662, 0.0564], ["Si", 0.3336, 0.4998, 0.0567], ["Si", 0.5, 0.8329, 0.0559], ["Si", 0.4999, 0.3328, 0.0564], ["Si", 0.6671, 0.6667, 0.0559], ["Si", 0.833, 0.9989, 0.0552], ["Si", 0.6667, 0.166, 0.056], ["Si", 0.8334, 0.4998, 0.0562], ["Si", 0.9997, 0.8334, 0.0556], ["Si", 0.9993, 0.333, 0.0563], ["C", 0.1667, 0.5, 0.0702], ["C", 0.3333, 0.8333, 0.0702], ["C", 0.1667, 1.0, 0.0702], ["C", 0.3333, 0.3333, 0.0702], ["C", 0.5, 0.6667, 0.0702], ["C", 0.5, 0.1667, 0.0702], ["C", 0.6667, 0.5, 0.0702], ["C", 0.8333, 0.8333, 0.0702], ["C", 0.6667, 1.0, 0.0702], ["C", 0.8333, 0.3333, 0.0702], ["C", 0.0, 0.6667, 0.0702], ["C", 0.0, 0.1667, 0.0702], ["Si", 0.1667, 0.5, 0.1125], ["Si", 0.3333, 0.8333, 0.1125], ["Si", 0.1667, 1.0, 0.1125], ["Si", 0.3333, 0.3333, 0.1125], ["Si", 0.5, 0.6667, 0.1125], ["Si", 0.5, 0.1667, 0.1125], ["Si", 0.6667, 0.5, 0.1125], ["Si", 0.8333, 0.8333, 0.1125], ["Si", 0.6667, 1.0, 0.1125], ["Si", 0.8333, 0.3333, 0.1125], ["Si", 0.0, 0.6667, 0.1125], ["Si", 0.0, 0.1667, 0.1125], ["C", 0.1667, 0.6667, 0.1266], ["C", 0.3333, 0.0, 0.1266], ["C", 0.1667, 0.1667, 0.1266], ["C", 0.3333, 0.5, 0.1266], ["C", 0.5, 0.8333, 0.1266], ["C", 0.5, 0.3333, 0.1266], ["C", 0.6667, 0.6667, 0.1266], ["C", 0.8333, 0.0, 0.1266], ["C", 0.6667, 0.1667, 0.1266], ["C", 0.8333, 0.5, 0.1266], ["C", 0.0, 0.8333, 0.1266], ["C", 0.0, 0.3333, 0.1266], ["Si", 0.1667, 0.6667, 0.1688], ["Si", 0.3333, 0.0, 0.1688], ["Si", 0.1667, 0.1667, 0.1688], ["Si", 0.3333, 0.5, 0.1688], ["Si", 0.5, 0.8333, 0.1688], ["Si", 0.5, 0.3333, 0.1688], ["Si", 0.6667, 0.6667, 0.1688], ["Si", 0.8333, 0.0, 0.1688], ["Si", 0.6667, 0.1667, 0.1688], ["Si", 0.8333, 0.5, 0.1688], ["Si", 0.0, 0.8333, 0.1688], ["Si", 0.0, 0.3333, 0.1688], ["C", 1.0, 0.5, 0.1827], ["C", 0.1667, 0.8333, 0.1827], ["C", 0.0, 0.0, 0.1827], ["C", 0.1667, 0.3333, 0.1827], ["C", 0.3333, 0.6667, 0.1827], ["C", 0.3333, 0.1667, 0.1827], ["C", 0.5, 0.5, 0.1827], ["C", 0.6667, 0.8333, 0.1827], ["C", 0.5, 1.0, 0.1827], ["C", 0.6667, 0.3333, 0.1827], ["C", 0.8333, 0.6667, 0.1827], ["C", 0.8333, 0.1667, 0.1827], ["Si", 1.0, 0.5, 0.225], ["Si", 0.1667, 0.8333, 0.225], ["Si", 0.0, 0.0, 0.225], ["Si", 0.1667, 0.3333, 0.225], ["Si", 0.3333, 0.6667, 0.225], ["Si", 0.3333, 0.1667, 0.225], ["Si", 0.5, 0.5, 0.225], ["Si", 0.6667, 0.8333, 0.225], ["Si", 0.5, 1.0, 0.225], ["Si", 0.6667, 0.3333, 0.225], ["Si", 0.8333, 0.6667, 0.225], ["Si", 0.8333, 0.1667, 0.225], ["C", 0.1667, 0.6667, 0.2391], ["C", 0.3333, 0.0, 0.2391], ["C", 0.1667, 0.1667, 0.2391], ["C", 0.3333, 0.5, 0.2391], ["C", 0.5, 0.8333, 0.2391], ["C", 0.5, 0.3333, 0.2391], ["C", 0.6667, 0.6667, 0.2391], ["C", 0.8333, 0.0, 0.2391], ["C", 0.6667, 0.1667, 0.2391], ["C", 0.8333, 0.5, 0.2391], ["C", 0.0, 0.8333, 0.2391], ["C", 0.0, 0.3333, 0.2391], ["H", 0.1667, 0.6667, 0.263], ["H", 0.3333, 0.0, 0.263], ["H", 0.1667, 0.1667, 0.263], ["H", 0.3333, 0.5, 0.263], ["H", 0.5, 0.8333, 0.263], ["H", 0.5, 0.3333, 0.263], ["H", 0.6667, 0.6667, 0.263], ["H", 0.8333, 0.0, 0.263], ["H", 0.6667, 0.1667, 0.263], ["H", 0.8333, 0.5, 0.263], ["H", 0.0, 0.8333, 0.263], ["H", 0.0, 0.3333, 0.263], ["O", 0.1655, 0.8402, 0.6477], ["O", 0.6968, 0.479, 0.903], ["O", 0.3249, 0.65, 0.6503], ["Zr", 0.1483, 0.0363, 0.8038], ["Zr", 0.4637, 0.625, 0.9374], ["O", 0.6728, 0.7459, 0.8386], ["O", 0.4295, 0.4754, 0.7577], ["O", 0.5623, 0.6747, 0.897], ["O", 0.3224, 0.6456, 0.9643], ["O", 0.8992, 0.4126, 0.8145], ["O", 0.1375, 0.1153, 0.847], ["O", 0.8165, 0.9734, 0.8874], ["O", 0.0405, 0.2071, 0.9143], ["Y", 0.397, 0.2063, 0.8577], ["O", 0.9027, 0.5454, 0.7554], ["O", 0.1675, 0.3401, 0.965], ["O", 0.7096, 0.0469, 0.7018], ["O", 0.0052, 0.2876, 0.7032], ["Zr", 0.9298, 0.3847, 0.7363], ["Zr", 0.1434, 0.9516, 0.6796], ["O", 0.063, 0.8332, 0.7893], ["Zr", 0.8977, 0.087, 0.6834], ["O", 0.0508, 0.1568, 0.7914], ["O", 0.8318, 0.1729, 0.6499], ["O", 0.4989, 0.7664, 0.7199], ["Y", 0.3326, 0.9781, 0.9366], ["O", 0.2979, 0.5626, 0.8185], ["O", 0.8086, 0.2113, 0.7618], ["Y", 0.0823, 0.374, 0.8072], ["O", 0.8377, 0.5927, 0.851], ["O", 0.7077, 0.5986, 0.7848], ["Y", 0.8945, 0.6168, 0.8029], ["Y", 0.3345, 0.5722, 0.8679], ["Y", 0.6681, 0.1995, 0.8009], ["O", 0.1209, 0.3899, 0.7572], ["O", 0.9, 0.0169, 0.7316], ["O", 0.5599, 0.281, 0.7719], ["O", 0.123, 0.5761, 0.7144], ["O", 0.9955, 0.0008, 0.6515], ["O", 0.9855, 0.7593, 0.699], ["O", 0.5084, 0.7456, 0.7767], ["Zr", 0.8257, 0.5657, 0.6791], ["O", 0.8345, 0.6546, 0.9622], ["O", 0.4975, 0.0102, 0.6489], ["Y", 0.6635, 0.9527, 0.748], ["O", 0.6145, 0.2509, 0.849], ["O", 0.8315, 0.6778, 0.6453], ["Y", 0.6311, 0.1755, 0.6785], ["O", 0.1015, 0.3784, 0.8605], ["Y", 0.1063, 0.7503, 0.7401], ["Zr", 0.6646, 0.5917, 0.87], ["O", 0.4897, 0.4973, 0.6482], ["O", 0.0227, 0.0244, 0.9612], ["O", 0.2308, 0.1187, 0.7619], ["Zr", 0.3429, 0.6018, 0.7437], ["O", 0.5005, 0.9969, 0.9628], ["O", 0.2386, 0.6942, 0.7678], ["O", 0.0008, 0.4997, 0.9636], ["O", 0.4473, 0.8166, 0.8552], ["Zr", 0.1535, 0.4906, 0.6761], ["O", 0.474, 0.4484, 0.8507], ["O", 0.323, 0.4937, 0.7007], ["O", 0.8322, 0.1591, 0.8486], ["O", 0.6671, 0.3301, 0.9639], ["O", 0.3008, 0.1283, 0.9045], ["O", 0.3145, 0.1466, 0.65], ["Zr", 0.6619, 0.9206, 0.8511], ["O", 0.835, 0.1685, 0.9625], ["O", 0.0001, 0.51, 0.6501], ["O", 0.7936, 0.3868, 0.7052], ["Y", 0.5365, 0.6868, 0.6784], ["O", 0.6618, 0.574, 0.6996], ["Zr", 0.4076, 0.1168, 0.7456], ["Y", 0.6413, 0.4722, 0.7439], ["O", 0.1677, 0.3351, 0.6498], ["O", 0.6468, 0.8107, 0.961], ["Y", 0.8344, 0.0036, 0.9367], ["Y", 0.3896, 0.8243, 0.803], ["Zr", 0.9999, 0.1622, 0.8694], ["O", 0.6836, 0.8512, 0.6493], ["O", 0.3383, 0.0643, 0.8183], ["Y", 0.5125, 0.5763, 0.802], ["O", 0.6292, 0.9802, 0.8109], ["O", 0.1686, 0.832, 0.9631], ["O", 0.4921, 0.2489, 0.7104], ["O", 0.2646, 0.9511, 0.7155], ["Y", 0.8364, 0.3838, 0.8631], ["Zr", 0.1128, 0.4518, 0.9303], ["Zr", 0.226, 0.2239, 0.9341], ["O", 0.4885, 0.0014, 0.7639], ["Y", 0.3637, 0.3227, 0.6808], ["O", 0.9295, 0.4233, 0.9094], ["Zr", 0.0861, 0.1837, 0.7439], ["Zr", 0.81, 0.483, 0.9389], ["O", 0.6812, 0.3629, 0.6493], ["O", 0.4951, 0.4957, 0.964], ["O", 0.2585, 0.6266, 0.9095], ["O", 0.3117, 0.4228, 0.9151], ["O", 0.3286, 0.1571, 0.9642], ["O", 0.1531, 0.1414, 0.702]]}, "definitions": "The barrier for holes is the channel's valence edge less the insulator's, and that for electrons is the insulator's conduction edge less the channel's. By our own rule, the glass's valence edge passes over one filled level for every 20 anions, which in oxides usually puts it 0.2 to 0.7 eV under the highest, and with nitrogen can put it further. Its conduction edge passes over up to as many empty levels that are spread over fewer than ten atoms.", "run_times": ["r²SCAN and HSE06 on the channel's crystal (8 atoms): 8 s on 16 vCPUs (Intel Xeon).", "melt, quench and vibrations of the glass with PET-MAD, 6 runs (99 atoms): 1,968 to 2,516 s each on 4 vCPUs (AMD EPYC).", "r²SCAN relaxation of the glass in the DFT code, 6 runs (99 atoms): 97 to 996 s each on 16 vCPUs (AMD EPYC, Intel Xeon).", "levels of the glass in the DFT code, once with HSE06 and twice with dielectric-dependent PBE0, 6 runs (99 atoms): 216 to 471 s each on 16 vCPUs (AMD EPYC, Intel Xeon).", "melt and quench of the insulator on the channel with PET-MAD, 10 runs (268 atoms): 637 to 2,072 s each on 16 vCPUs (AMD EPYC, Intel Xeon).", "r²SCAN relaxation of the stack in the DFT code, 10 runs (364 atoms): 155 to 815 s each on 16 vCPUs (AMD EPYC, Intel Xeon)."]}